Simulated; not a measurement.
{"formula": "SrSb", "space_group": "P-62m", "property": "Mössbauer parameters", "of": {"nucleus": "121Sb"}, "method": {"name": "r²SCAN+rVV10", "program": "dft", "known_error": "In our tests its isomer shifts missed 16 measured ones by 0.5 mm/s on average, and its quadrupole couplings missed 83 measured ones of various elements, three of them Sb's, by 10% in the median."}, "notes": ["The parameters are for atoms at rest. Velocities are for the γ ray of 37.13 keV. The coupling is eQVzz, for the ground level's tabulated quadrupole moment Q of −543 mb (Stone, IAEA, INDC(NDS)-0833, 2021). A site's number counts its element's sites in the structure's order.", "The isomer shift is against InSb, from the density at the nucleus by a straight line that is fitted to the measured shifts of 16 sites. In our tests that line put InSb itself at +0.47 mm/s, and not at zero. How well it ranks similar crystals hasn't been tested.", "Spin–orbit coupling is left out, which can move the gradients at and beside Sb. In our tests it moved some heavy elements' by next to nothing, and Bi's in Bi₂Se₃ by over half."], "caution": "The crystal's structure or ground state is in some doubt; see the notes after the results.", "values": {"sites": {"Sb1": {"isomer_shift_mm_per_s": 0.61, "quadrupole_coupling_mm_per_s": -20.38, "Vzz_1e21_V_per_m2": 46.5, "asymmetry": 0, "Vzz_axis": "along c (towards a neighbouring Sb)"}, "Sb2": {"isomer_shift_mm_per_s": 0.5, "quadrupole_coupling_mm_per_s": -21.37, "Vzz_1e21_V_per_m2": 48.7, "asymmetry": 0, "Vzz_axis": "along c (towards a neighbouring Sb)"}}, "mean_isomer_shift_mm_per_s": 0.54}, "structure": {"cell": {"a": 8.823, "c": 6.603}, "sites": [["Sr", "3f", 0.3182, 0, 0], ["Sr", "3g", 0.6519, 0, 0.5], ["Sb", "2e", 0, 0, 0.2812], ["Sb", "4h", "1/3", "2/3", 0.2236]], "relaxed_in": "r²SCAN+rVV10", "starting_structure": "a calculated one, made by putting other elements into a structure from the Materials Project or the Crystallography Open Database and relaxing it with the learned potential PET-OMat"}, "ground_state": {"method": "r²SCAN+rVV10", "program": "dft", "energy_above_hull_meV_per_atom": 0, "magnetic_order": "none"}, "notes_on_the_results": {"notes": ["By Löwdin's projections, Sb1's valence shell holds 1.52 s and 3.82 p electrons, of which the p orbital along the axis of Vzz holds 0.92 electrons, and the two across it 1.45 each on average; Sb2's valence shell holds 1.53 s and 3.82 p electrons, of which the p orbital along the axis of Vzz holds 0.91 electrons, and the two across it 1.45 each on average. These counts move charge from anions to cations, so they compare only between sites with like neighbours, and to about 0.03 electron. In our tests such counts followed large changes of a gradient, but not always those of about 10%. In a few test crystals an s electron was worth about −19 mm/s of shift, and a p electron +1.", "The remaining notes are on the crystal's structure and ground state.", "The ground state's bands, in r²SCAN+rVV10, touch or overlap only slightly, and that functional can close a real gap.", "Spin–orbit coupling takes the ground state's density of states at the Fermi level from 0.03 to 0.05 per eV per atom."]}, "run_times": {"this_property": ["r²SCAN+rVV10 single point with electric field gradients, 2 runs (12 atoms): 18 s (288 k-points) and 25 s (640 k-points) on 16 vCPUs (AMD EPYC).", "r²SCAN+rVV10 single point (12 atoms, 288 k-points): 23 s on 16 vCPUs (AMD EPYC).", "Together these used 18 vCPU-minutes."]}}